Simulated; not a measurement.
{"formula": "Fe3Br8", "space_group": "C2/m", "property": "electric field gradients and quadrupole couplings", "method": {"name": "r²SCAN+U+rVV10 (U = 2.5 eV on Fe)", "program": "dft", "known_error": "In our tests on 74 crystals, none a known magnet or with a U, 83 quadrupole couplings lay typically 10% from the measured ones, but small ones can be far off, and in four salts with nearly degenerate d orbitals Fe's Mössbauer splittings were mostly 1.6 to 3 times too large."}, "notes": ["The gradients are for atoms at rest. Vzz is the tensor's principal value of largest size. A coupling is the size of eQVzz/h, for the isotope's tabulated quadrupole moment Q (Stone, IAEA, INDC(NDS)-0833, 2021). A site's number counts its element's sites in the structure's order.", "The gradients are those of the magnetic state, whose order, uneven filling of the orbitals or slight distortion can give a site a gradient or an asymmetry that the structure's symmetry forbids. Where it makes a site's atoms differ, the largest is given. An NQR line leaves out the hyperfine field of that order, which would split it.", "The remaining notes are on the crystal's structure and ground state.", "In our tests on five chlorides and bromides, the gap in r²SCAN with a U was up to 1.5 eV too narrow.", "r²SCAN+U+rVV10 can choose the wrong magnetic order, or give one to a crystal that really has none."], "caution": "The crystal's structure or ground state is in some doubt; see the notes after the results.", "structure": {"cell": {"a": 13.246, "b": 7.871, "c": 6.277, "beta": 87.53}, "sites": [["Fe", "2a", 0, 0, 0], ["Fe", "4i", 0.1717, 0, 0.3767], ["Br", "4i", 0.1681, 0, 0.7558], ["Br", "4i", 0.3388, 0, 0.2649], ["Br", "8j", 0.0816, 0.2346, 0.2373]], "relaxed_in": "r²SCAN+U+rVV10 (U = 2.5 eV on Fe)", "starting_structure": "a calculated one from the Open Quantum Materials Database"}, "values": {"sites": {"Fe1": {"Vzz_1e21_V_per_m2": 20.0, "asymmetry": 0.09}, "Fe2": {"Vzz_1e21_V_per_m2": -3.9, "asymmetry": 0.26}, "Br1": {"Vzz_1e21_V_per_m2": 24.3, "asymmetry": 0.56, "Vzz_axis": "at 18° to its shortest bond (to Fe)", "isotope": "79Br", "quadrupole_coupling_size_MHz": 181, "highest_NQR_line_MHz": 95.2}, "Br2": {"Vzz_1e21_V_per_m2": 21.5, "asymmetry": 0.03, "Vzz_axis": "towards a neighbouring Fe", "isotope": "79Br", "quadrupole_coupling_size_MHz": 160, "highest_NQR_line_MHz": 80.3}, "Br3": {"Vzz_1e21_V_per_m2": -19.9, "asymmetry": 0.66, "Vzz_axis": "at 90° to its shortest bond (to Fe)", "isotope": "79Br", "quadrupole_coupling_size_MHz": 149, "highest_NQR_line_MHz": 79.6}}}, "ground_state": {"method": "r²SCAN+U+rVV10", "program": "dft", "energy_above_hull_meV_per_atom": 45, "magnetic_order": "antiferromagnetic"}, "notes_on_the_results": {"notes": ["By Löwdin's projections, Br1's p orbital along the axis of Vzz holds 1.71 electrons, and the two across it 1.89 each on average; Br2's p orbital along the axis of Vzz holds 1.69 electrons, and the two across it 1.88 each on average; Br3's p orbital along the axis of Vzz holds 1.92 electrons, and the two across it 1.77 each on average. These counts move charge from anions to cations, so they compare only between sites with like neighbours, and to about 0.03 electron. In our tests an imbalance of under 0.2 electron followed the gradient poorly.", "The remaining notes are on the crystal's structure and ground state.", "The electrons with a U may settle in several states, and this is the lowest that a search found in this cell."]}, "run_times": {"this_property": ["r²SCAN+U+rVV10 single point with electric field gradients (22 atoms, 60 k-points, spin-polarised): 90 s on 16 vCPUs (Intel Xeon).", "r²SCAN+U+rVV10 single point (22 atoms, 60 k-points, spin-polarised): 40 s on 16 vCPUs (AMD EPYC).", "Together these used 35 vCPU-minutes."]}}